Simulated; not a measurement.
{"formula": "CsAsS", "space_group": "C2/m", "property": "band gap", "method": {"name": "HSE06, without phonons or spin–orbit coupling, but for the values that name the coupling", "program": "dft", "known_error": "In our tests on 150 semiconductors to which it gave 1 to 4 eV, HSE06 missed the measured gap by 0.3 eV on average, and was up to about 1 eV too narrow in ionic ones."}, "notes": ["Coordinates of k are in the reciprocal axes of the conventional cell."], "values": {"band_gap_eV": 1.17, "gap_type": "indirect", "valence_top_at": "zone-boundary point k = (1, 0, −0.5)", "conduction_bottom_at": "zone-boundary point k = (1, 0, 0)", "least_direct_gap_eV": 1.22, "least_direct_gap_at": "zone-boundary point k = (1, 0, 0)", "band_gap_with_spin_orbit_eV": 1.16}, "structure": {"cell": {"a": 12.781, "b": 3.975, "c": 7.939, "beta": 105.29}, "sites": [["Cs", "4i", 0.0851, 0, 0.3101], ["As", "4i", 0.3174, 0, 0.0361], ["S", "4i", 0.3601, 0, 0.3206]], "relaxed_in": "r²SCAN+rVV10", "starting_structure": "a calculated one from the Alexandria database"}, "ground_state": {"method": "r²SCAN+rVV10", "program": "dft", "energy_above_hull_meV_per_atom": 50, "band_gap_eV": 0.68, "magnetic_order": "none"}, "notes_on_the_results": {"notes": ["The gap with spin–orbit coupling is HSE06's, less the 0.01 eV that the coupling takes from the gap in r²SCAN on this structure."]}, "run_times": {"this_property": ["HSE06 single point with band energies (6 atoms, 96 k-points, bands at 4 k-points): 15 s on 16 vCPUs (Intel Xeon).", "r²SCAN single point, 2 runs (6 atoms): 6 s (60 k-points) and 11 s (225 k-points) on 4 vCPUs (Intel Xeon).", "r²SCAN single point with band energies (6 atoms, 120 k-points, bands at 199 k-points): 7 s on 16 vCPUs (Intel Xeon).", "r²SCAN single point with band energies (6 atoms, 120 k-points, bands at 28 k-points): 12 s on 4 vCPUs (Intel Xeon).", "r²SCAN+SOC single point with band energies (6 atoms, 96 k-points, with a search for the band edges over many further k-points): 10 s on 16 vCPUs (Intel Xeon).", "Together these used 10 vCPU-minutes.", "Of these, the runs added for a study of the band edges with spin–orbit coupling (methods run: r²SCAN, r²SCAN+SOC) used 6.5 vCPU-minutes.", "A calculation may also rest on runs that weren't added for it."]}}